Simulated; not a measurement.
{"material": "Pm-3m TbMg(111) on P6₃/mmc ZrNi₃(0001)", "family": "joints between two conductors", "design": {"substrate": "ZrNi3", "film": "TbMg", "fit": 1}, "method": "One abrupt interface between two stoichiometric slabs in vacuum, at 0 K, with the film strained to the substrate. Indices are on the axes of each space group's standard setting. Each crystal was relaxed beforehand in r²SCAN+rVV10 in VASP. The learned potential PET-MAD ranked its faces and endings, and with D3 chose the arrangement, and but for magnetic metals and some other magnets set the film's thinning and inner displacements and each slab's far face, which DFT holds as they are. r²SCAN+rVV10 in our DFT code (PAW, 480 eV, dipole correction) relaxed up to 6 Å on each side of the interface, and the same atoms of each slab alone, for up to three pairs of endings. The values are those of the pair with the highest work of separation less the cost of its two cuts, which is the potential's less what the bare slabs gain in DFT.", "check_against_measurements": {"summary": "The works were compared with published values for 30 pairs. The 6 pairs of solid elements, whose values rest on estimated surface energies, were 0.27 J/m² off (root mean square), but the 24 of a metal on a carbide, nitride or boride, mostly measured as liquid drops and then raised by 28% (the median by which the solid metals' calculated surface energies exceed their liquids' measured surface tensions), were 1.3 J/m² too high on average, and their differences hardly beat predicting none (1.15 against 1.26 J/m²). The work functions of 41 faces, nearly all of elements, were 0.31 eV off, and 0.11 eV too low on average. Works between other compounds, and the distance, are unchecked. About a fifth of the library was added after this comparison: most of its magnets, ordered alloys and semimetals, every crystal of over 24 atoms, and those with Pr, Nd or a noble gas.", "properties": {"work of separation": {"bar": "missed, with an error in a change of 1.18 J/m², against a bar of 0.45 and 1.44 for predicting no change", "least_change_taken_as_resolved": "1.45 J/m²"}, "contact potential": {"bar": "missed, with an error in a change of 0.41 eV, against a bar of 0.30 and 0.82 for predicting no change", "least_change_taken_as_resolved": "0.45 eV"}}}, "known_limit": "Where our DFT code holds a lanthanide's 4f shell in the core, it uses pslibrary's PAW files with an added f projector. That projector was set by agreement with VASP, so a repeat in VASP isn't wholly independent.", "warnings": ["The 4f electrons of Tb are held in the core, as for a trivalent atom, by pslibrary's PAW files with an added f projector that was set by agreement with VASP.", "Nothing tests how far the two crystals would react in time, or whether this interface could be grown. Other faces, endings or oxygen contents can give very different values."], "substrate": {"formula": "ZrNi3", "space_group": "P6_3/mmc", "lattice_lengths_A": [5.248, 5.248, 4.263], "face": "(0001)", "cells_in_the_ending": 1, "outer_planes_before_relaxing": "ZrNi₃, ZrNi₃ at 2.1 Å", "on_the_relaxed_bare_face": "each element's outermost atom lies at a depth of 0.0 Å for Zr and 0.0 Å for Ni", "bare_work_function_eV": 4.71}, "film": {"formula": "TbMg", "space_group": "Pm-3m", "lattice_lengths_A": [3.788, 3.788, 3.788], "face": "(111)", "cells_in_the_ending": 1, "outer_planes_before_relaxing": "Tb, Mg at 1.1 Å, Tb at 2.2 Å", "on_the_relaxed_bare_face": "each element's outermost atom lies at a depth of 0.0 Å for Tb and 1.1 Å for Mg", "note": "The lattice lengths are the unstrained crystal's, and the bare levels the strained film's.", "bare_work_function_eV": 2.68}, "fit": "1 cell of TbMg(111) on 1 of ZrNi₃(0001), with [1-10] along [11-20], in 23.9 Å² and 36 atoms; the film is strained by −2.0% and −2.0% in the plane and +0.7% along its normal", "values": {"work_of_separation_J_per_m2": 3.38, "shortest_distance_across_A": 2.65, "contact_potential_eV": -2.03}, "standard_errors": {"work_of_separation_J_per_m2": 0.01, "contact_potential_eV": 0.49, "shortest_distance_across_A": 0.06}, "definitions": {"work_of_separation_J_per_m2": "The energy to part the interface into two relaxed slabs, with the film still strained.", "shortest_distance_across_A": "The shortest distance between an atom of the substrate and one of the film.", "contact_potential_eV": "The film's work function less the substrate's, on the bare faces that join.", "standard_errors": "Rough allowances for tied endings, a field in a slab, charge in r²SCAN's bands or a semimetal's gap on the k-mesh. They aren't statistical, and leave out the method's own error."}, "search": ["the learned potential PET-MAD, with D3's dispersion, relaxed 32 placings of 2 pairs of endings, and has a work of separation of 3.54 J/m² for this one", "ZrNi₃ ends, before relaxing and in one cell of its face, in ZrNi₃, ZrNi₃ at 2.1 Å", "TbMg ends, before relaxing and in one cell of its face, in Tb, Mg at 1.1 Å, Tb at 2.2 Å", "the potential has no spin, and was given Y in place of Tb"], "other_endings": ["in the same DFT with TbMg ending in Mg, Tb at 1.1 Å, Mg at 2.2 Å, which ranks 0.02 J/m² behind: contact potential −1.06 eV and work of separation 3.36 J/m², with a bare work function of 3.65 eV for TbMg and Mg–Ni nearest across (its joined cell's furthest atom, of Tb, moved 0.42 Å)", "another pair of endings ties with the first, in this ranking or in the potential's alone, so its values could have come first"], "bonding": "shortest distance across 2.65 Å (Tb–Ni, the film's atom first); contacts within 1.17 times their covalent radii and 0.7 Å of both atoms' shortest: Tb–Ni 12.6 per nm² at 2.65 Å, Mg–Ni 12.6 per nm² at 2.78 Å, Tb–Zr 4.2 per nm² at 3.90 Å", "structure": {"cell_A": [[5.248, 0.0, 0.0], [-2.624, 4.545, 0.0], [0.0, 0.0, 38.4]], "symbols": "Zr Ni Ni Ni Zr Ni Ni Ni Zr Ni Ni Ni Zr Ni Ni Ni Zr Ni Ni Ni Zr Ni Ni Ni Mg Tb Mg Tb Mg Tb Mg Tb Mg Tb Mg Tb", "substrate_atoms": 24, "positions_from_the_learned_potential_A": [[0.0, 3.03, 7.08], [1.3, 0.75, 7.13], [2.62, 3.05, 7.13], [3.95, 0.75, 7.13], [2.62, 1.52, 9.21], [1.39, 3.83, 9.19], [0.0, 1.43, 9.19], [-1.39, 3.83, 9.19], [0.0, 3.03, 11.31], [1.22, 0.7, 11.33], [2.62, 3.14, 11.33], [4.03, 0.7, 11.33], [2.62, 1.52, 13.44], [1.4, 3.84, 13.45], [0.0, 1.41, 13.45], [-1.4, 3.84, 13.45], [-0.0, 3.03, 15.57], [1.25, 0.72, 15.59], [2.62, 3.11, 15.59], [4.0, 0.72, 15.58], [2.62, 1.51, 17.79], [1.41, 3.84, 17.67], [0.0, 1.4, 17.67], [-1.41, 3.84, 17.67], [2.62, 1.51, 31.32], [2.62, 4.54, 30.27], [-0.0, 3.02, 29.45], [2.62, 1.51, 28.24], [2.62, 4.55, 27.06], [-0.0, 3.03, 26.03], [2.62, 1.52, 24.93], [5.25, 0.0, 23.67], [0.0, 3.03, 22.89], [2.62, 1.52, 21.64], [0.0, 0.0, 20.1], [0.0, 3.03, 19.74]], "relaxed_positions_A": [[0.0, 3.03, 7.08], [1.3, 0.75, 7.13], [2.62, 3.05, 7.13], [3.95, 0.75, 7.13], [2.62, 1.52, 9.21], [1.39, 3.83, 9.19], [0.0, 1.43, 9.19], [-1.39, 3.83, 9.19], [0.0, 3.03, 11.31], [1.22, 0.7, 11.33], [2.62, 3.14, 11.33], [4.03, 0.7, 11.33], [2.63, 1.51, 13.43], [1.4, 3.84, 13.45], [-0.0, 1.41, 13.45], [-1.4, 3.84, 13.45], [0.0, 3.03, 15.54], [1.24, 0.72, 15.58], [2.62, 3.11, 15.58], [4.0, 0.72, 15.59], [2.63, 1.51, 17.81], [1.4, 3.83, 17.66], [0.0, 1.42, 17.66], [-1.4, 3.84, 17.66], [2.63, 1.51, 31.34], [2.63, 4.54, 30.29], [0.0, 3.02, 29.47], [2.63, 1.51, 28.26], [2.63, 4.54, 27.08], [0.0, 3.03, 26.05], [2.63, 1.51, 24.95], [5.26, -0.01, 23.64], [0.01, 3.03, 22.93], [2.64, 1.51, 21.71], [0.0, -0.0, 20.05], [0.0, 3.03, 19.77]], "largest_force_eV_per_A": 0.014}, "run_times": ["structure search with the learned potential PET-MAD and D3 (36 atoms): 90 s on 16 vCPUs (AMD EPYC).", "r²SCAN+rVV10 relaxation of a slab in our DFT code, 5 runs (12 to 36 atoms): 31 to 142 s each on 16 vCPUs (AMD EPYC, Intel Xeon).", "r²SCAN+rVV10 single point of a slab in our DFT code, 5 runs (12 to 36 atoms): 22 to 200 s each on 16 vCPUs (Intel Xeon)."]}